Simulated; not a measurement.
{"formula": "Na2MgHfO4", "space_group": "P2/m", "property": "orbital make-up of the electronic states", "method": {"name": "r²SCAN, with Löwdin's projections of the states", "program": "our DFT code", "known_error": "In our tests on 61 crystals, our DFT code and VASP agreed within 0.05 eV on a centre and 1 point on a share nine times in ten, but another choice of orbitals often changes a share by 10 to 60% of itself, and typically moves a centre by 0.1 eV, or by 0.3 for an early metal's d and 0.7 for a metal's p."}, "notes": ["Our DFT code projects the states on free atoms' orbitals, made orthogonal by Löwdin's method, and our own script averages over energy, so counts and shares are approximate.", "A shell's centre is the mean energy of the middle 80% of its filled states, over all its element's atoms, and its marks are the means around their 10% and 90% points. Its count includes its share of the bonds, so a formally empty shell has one too.", "What a shell has below the lowest energy that is counted, as in the 2s bands of N, O and F, is left out, so its count can be short.", "Energies are from the valence-band top, and states are counted down to −12 eV. A shell may have gaps between its marks, so its centre is a mean and needn't be a level. Weight in a distant band can pull a mark far out, and the centre too.", "The shares of the highest filled and the lowest empty state are means over any states that are degenerate with them. Those within 0.3 eV can differ, since a flatter band nearby can outweigh that state.", "The rest of the states lies in shells that aren't named, such as most elements' outer s, or in no orbital, as between the atoms. Most metals' empty p shells aren't projected on, so their neighbours' counts and shares take in part of that weight.", "These states are calculated without spin–orbit coupling, which would split Hf 5d.", "The remaining notes are on the crystal's structure and ground state.", "The gap in r²SCAN is typically 20 to 30% too narrow, by our tests."], "values": {"filled_shells": {"Hf 5d": {"electrons_per_atom": 1.8, "centre_eV": -2.98, "lower_mark_eV": -3.9, "upper_mark_eV": -1.4}, "O 2p": {"electrons_per_atom": 5.2, "centre_eV": -1.72, "lower_mark_eV": -3.5, "upper_mark_eV": -0.3}}, "shares_within_0.3_eV_of_the_valence_band_top_percent": {"O 2p": 97, "Hf 5d": 1, "the rest": 3}, "shares_within_0.3_eV_of_the_conduction_band_bottom_percent": {"Hf 5d": 74, "O 2p": 14, "the rest": 11}, "shares_of_the_highest_filled_state_percent": {"O 2p": 97, "the rest": 3}, "shares_of_the_lowest_empty_state_percent": {"Hf 5d": 73, "O 2p": 14, "the rest": 13}}, "structure": {"cell": {"a": 5.396, "b": 3.154, "c": 5.695, "beta": 108.44}, "sites": [["Na", "1a", 0, 0, 0], ["Na", "1e", 0.5, 0.5, 0], ["Mg", "1f", 0, 0.5, 0.5], ["Hf", "1g", 0.5, 0, 0.5], ["O", "2m", 0.2418, 0, 0.7017], ["O", "2n", 0.2728, 0.5, 0.2922]], "relaxed_in": "r²SCAN", "starting_structure": "a calculated one, made by putting other elements into a structure from the Materials Project or the Crystallography Open Database and relaxing it with the learned potential PET-OMat"}, "ground_state": {"method": "r²SCAN", "program": "our DFT code", "energy_above_hull_meV_per_atom": 39, "magnetic_order": "none"}, "run_times": {"this_property": ["Our DFT code, r²SCAN single point with density of states (8 atoms, 200 k-points, 1,980-point k-mesh for the density of states): 17 s on 16 vCPUs (Intel Xeon)."]}}